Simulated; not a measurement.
{"formula": "La4Bi2SbSe", "space_group": "P2/m", "property": "optical response and colour of a metal", "method": {"name": "r²SCAN+rVV10", "program": "dft", "known_error": "In our tests on 21 metals, its reflectance near 633 nm missed the measured one by 4 percentage points in the median, but by 19 to 28 in copper, TiN and AuAl₂, and in an earlier test by 38 in VN."}, "notes": ["The spectrum is that of independent particles, without local fields or spin–orbit coupling. The free electrons' damping isn't calculated, but taken as 0.1 eV. The transitions between bands are smeared by 0.1 eV, and their lifetimes, which would smooth peaks and dips, are left out.", "A reflectance is a flat surface's at normal incidence, and the colour is that of its mirror reflection in daylight. They and ε are means over polarisations. The film is free-standing and has that mean ε, and the sunlight is AM1.5G. The sphere is far smaller than the wavelength, and a value for a range is a mean over photon energy.", "r²SCAN+rVV10 misplaces the f levels of La, so the transitions from or to them are unreliable.", "The lowest plasmon is taken as the first energy at which ε₁ rises through zero with an ε₂ under 2, or under 5 if that zero is sharp. The strongest peak of energy loss can lie far higher."], "structure": {"cell": {"a": 7.921, "b": 4.582, "c": 7.922, "beta": 109.5}, "sites": [["La", "2m", 0.251, 0, 0.7428], ["La", "2n", 0.2555, 0.5, 0.2587], ["Bi", "1a", 0, 0, 0], ["Bi", "1e", 0.5, 0.5, 0], ["Sb", "1f", 0, 0.5, 0.5], ["Se", "1g", 0.5, 0, 0.5]], "relaxed_in": "r²SCAN+rVV10", "starting_structure": "a calculated one from the Alexandria database"}, "values": {"unscreened_plasma_energy_of_free_electrons_eV": 3.01, "polarisation_of_plasmon_and_onset": "none, as they are those of the mean ε", "lowest_plasmon_eV": 0.84, "interband_onset_eV": null, "width_of_clear_window_above_plasmon_eV": 0.24, "reflectance_percent": {"450 nm": 36, "550 nm": 35, "633 nm": 35, "650 nm": 35}, "permittivity_at_633_nm": {"ε1": 9.2, "ε2": 8.8}, "interband_ε2": {"0.5 eV": 0.92, "0.75 eV": 0.56, "1 eV": 0.64, "1.25 eV": 3.0, "1.5 eV": 6.3, "2 eV": 8.6, "3 eV": 11, "5 eV": 8.9}, "colour_CIELAB": {"L*": 66, "a*": -1, "b*": -2, "C*": 2}, "sunlight_absorbed_by_an_opaque_piece_percent": 64, "daylight_through_a_10_nm_film_percent": 41, "width_of_hyperbolic_range_eV": 0.0, "absorption_of_a_small_sphere_in_water_um2_per_um3": {"400 to 700 nm": 11, "700 to 1350 nm": 3.4}, "mean_interband_ε2_from_800_to_2500_nm": 2.1}, "ground_state": {"method": "r²SCAN+rVV10", "program": "dft", "energy_above_hull_meV_per_atom": 10, "magnetic_order": "none"}, "notes_on_the_results": {"notes": ["With the transitions between bands, the lowest plasmon lies at 0.84 eV, where the mean ε₁ rises through zero and ε₂, with the free electrons' part, is 2.0. With such a loss a zero counts only if its width is under a fifth of its energy, and this one's width is 0.11 eV, which depends on the assumed damping.", "Up to 8 eV, the mean ε₂ of the transitions between bands has a local peak of 11 at 3.2 eV. It is already over 1 at 0.3 eV, the lowest energy that is looked at, so no onset is given. But it falls under 1 higher up. Counting only energies below 5 eV, it stays there longest from 0.49 eV, and that stretch ends at 1.08 eV. It stays under 1 from the plasmon up to 1.08 eV, which is a clear window of 0.24 eV.", "At 633 nm, depending on the polarisation, the reflectance runs from 34 to 37%, a contrast of 3 points.", "Between 0.5 and 5 eV, a small sphere of it in water absorbs with its most prominent peak at 0.76 eV, where its cross-section for each volume is 31 μm² per μm³ and ε is −3.5 + 2.6i for the polarisation that absorbs most. By 5 eV that cross-section has risen further, to 47. The sphere's plasmon needs ε₁ near −3.5 and a small ε₂.", "From 5.39 eV to 5.60 eV, ε₁ is negative for one polarisation and positive for another. But to count as hyperbolic it has to be larger in size than ε₂ in both, and no such range is 0.05 eV wide. Within that stretch it comes nearest at 5.56 eV, where ε is −0.50 + 8.7i at 30° from c and 0.61 + 10i along b."]}, "run_times": {"this_property": ["r²SCAN+rVV10 single point with independent-particle optics (8 atoms, 240 k-points, 120-point k-mesh for the optics, 175 bands, k·p interpolation between the k-points): 58 s on 16 vCPUs (AMD EPYC)."]}}